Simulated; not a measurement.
{"formula": "SrZr4(PO4)6", "space_group": "R-3", "property": "core-level binding energy in X-ray photoemission", "of": {"line": "O 1s"}, "method": {"name": "HSE06 without the valence electrons' spin–orbit coupling, with a core electron taken out of one atom in a supercell of 35 atoms, and the valence electrons relaxed (ΔSCF)", "program": "dft", "known_error": "In our tests without moments, this calculation in HSE06 missed 25 measured lines of B to Ti by 0.45 eV on average, mostly on the low side."}, "notes": ["The hole leaves the supercell charged. The DFT code adds 0.90 eV for its periodic images, with the electrons' permittivity of 2.9 that it gives in r²SCAN.", "Counted from the valence band's top, an energy tells as much of that top as of the atom's charge, and a spectrum that is counted from the Fermi level would lie higher.", "The sites of O are numbered as the structure lists them, and a value without a site is the mean over its atoms.", "The energies are the calculation's own, with no measured line to set their scale. In the supercell, the DFT code's search for a lower state of the electrons was off. Satellites, vibrations and surfaces are left out.", "The remaining notes are on the crystal's structure and ground state.", "The gap in r²SCAN is typically 20 to 30% too narrow, by our tests."], "structure": {"cell": {"a": 8.738, "c": 23.458}, "sites": [["Sr", "3a", 0, 0, 0], ["Zr", "6c", 0, 0, 0.1496], ["Zr", "6c", 0, 0, 0.3559], ["P", "18f", 0.0083, 0.2907, 0.7476], ["O", "18f", 0.0025, 0.1822, 0.0881], ["O", "18f", 0.0035, 0.8086, 0.1972], ["O", "18f", 0.0568, 0.2201, 0.4029], ["O", "18f", 0.0652, 0.2187, 0.6975]], "relaxed_in": "r²SCAN", "starting_structure": "a calculated one from the Materials Project"}, "values": {"binding_energy_from_the_valence_band_top_eV": 527.49, "binding_energy_from_the_valence_band_top_by_site_eV": {"O1": 527.65, "O2": 527.55, "O3": 527.4, "O4": 527.36}, "counted_from": "the valence band's top"}, "ground_state": {"method": "r²SCAN", "program": "dft", "energy_above_hull_meV_per_atom": 0, "magnetic_order": "none"}, "notes_on_the_results": {"notes": ["The same calculation in plain r²SCAN gives a mean of 528.97 eV. Part of that difference is the core's own, and alike in all of the element's crystals."]}, "run_times": {"this_property": ["HSE06 single point (35 atoms, 2×2×2 k-mesh): 14 s on 16 vCPUs (AMD EPYC).", "r²SCAN DFPT permittivity and Born charges with their ground state (35 atoms, 25 k-points, further k-points of its own for the field's response): 26 s on 16 vCPUs (AMD EPYC).", "pydefect, image-charge correction: 3 s on 4 vCPUs (AMD EPYC).", "HSE06 ΔSCF core-level binding energy from a ground state and a spin-polarised core-hole run, 4 runs (35 atoms, 2×2×2 k-mesh): 7.0 to 10 min each on 16 vCPUs (AMD EPYC), summing to 35 min.", "r²SCAN single point (35 atoms, 2×2×2 k-mesh): 10 s on 4 vCPUs (AMD EPYC).", "r²SCAN ΔSCF core-level binding energy from a ground state and a spin-polarised core-hole run, 4 runs (35 atoms, 2×2×2 k-mesh): 28 to 32 s each on 16 vCPUs (AMD EPYC), summing to 2.0 min.", "Together these used 10 vCPU-hours."]}}